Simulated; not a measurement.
{"formula": "B6As", "space_group": "R-3m", "property": "point defect", "of": {"defect": "Sn on As's site"}, "method": {"name": "DD-RSH-CAM supercell at one k-point, with the atoms held where r²SCAN left them after a search in PBEsol, and corrected for its size, with a higher spin's energy counted from its closed shell's by a second code", "program": "VASP 6.6.1, with our DFT code for the band gap and the permittivities, our DFT code for the step to the valence-band top, our DFT code for the energy of a higher spin against its closed shell, and pydefect 0.10.1 for the correction", "known_error": "Four deep acceptors' levels were 0.4 to 1.2 eV deeper than measured. Any check of this hybrid's levels against measurement, here or in the notes, used r²SCAN's step from the supercell's highest filled level to the valence-band top. None was repeated with the hybrid's own step, which is used here. That step is calculated in our DFT code, and is taken to be the same in VASP. None of those checks against measurement had a state whose energy was counted from its closed shell's by a second code, as one is here."}, "notes": ["Charges from +3 to −1 were calculated, in a supercell of 112 atoms whose images lie 10.6 Å apart. There, at one mean-value k-point, away from Γ, VASP relaxed 13 defect structures with PBEsol, and then, with r²SCAN, the best at each charge that the defect held. A relaxation stops, often at its first step in the second functional, once it is predicted to gain under 4 meV more in the first or 8 meV in the second, and that gain is counted. One that runs out of steps may have up to 50 meV left. The size correction (after Kumagai and Oba) uses a static permittivity of 7.5 to 8.2 by axis.", "The remaining notes are on the crystal's structure and ground state.", "The gap in r²SCAN is typically 20 to 30% too narrow, by our tests."], "structure": {"cell": {"a": 6.132, "c": 11.896}, "sites": [["B", "18h", 0.1033, 0.8967, 0.3816], ["B", "18h", 0.1503, 0.8497, 0.5279], ["As", "6c", 0, 0, 0.1004]], "relaxed_in": "r²SCAN", "starting_structure": "a calculated one from the Materials Project"}, "values": {"host_band_gap_eV": 3.54, "stable_charges": [1, 0, -1], "transition_levels": [{"charges": "+1/0", "above_valence_band_eV": 0.33, "below_conduction_band_eV": 3.21}, {"charges": "0/-1", "above_valence_band_eV": 1.2, "below_conduction_band_eV": 2.34}]}, "ground_state": {"method": "r²SCAN", "program": "our DFT code", "energy_above_hull_meV_per_atom": 0, "magnetic_order": "none"}, "notes_on_the_results": {"notes": ["VASP then ran DD-RSH-CAM on four of the defect's structures and on the perfect cell, with the atoms held. Those are the states that were stable in r²SCAN or might become so, and the hybrid hasn't tested any other charge. The valence-band top is the perfect cell's highest level, moved by DD-RSH-CAM's own step from its k-point to the true top, and the gap of 3.5 eV is DD-RSH-CAM's by our DFT code. The step from the perfect cell's highest filled level to the valence-band top is 0.38 eV, by two DD-RSH-CAM runs in our DFT code on r²SCAN's structures: the perfect supercell at its one k-point, and the crystal's own cell on a k-mesh. Having only one k-point shifts that level, usually downwards through the exact exchange, and counting the step from it cancels that error. DD-RSH-CAM's share of exact exchange falls from 100% at short range to 14% at long range, which is the inverse of the crystal's electronic permittivity, and is half way between at 0.3 Å.", "As the Fermi level rises through the gap, the defect's charge goes from +1 to 0, then −1. (+1/0) lies 0.33 eV above the valence-band top and 3.21 eV below the conduction-band bottom. (0/−1) lies 1.20 eV above the valence-band top and 2.34 eV below the conduction-band bottom.", "Counting from the valence-band top, the study from r²SCAN's energies, in HSE06's gap of 3.4 eV, has (+1/0) at 0.42 eV; (0/−1) at 1.27 eV. That puts (+1/0) 2.99 eV and (0/−1) 2.13 eV below HSE06's conduction-band bottom.", "At a charge of −1, it has 3 B at 2.08 Å and 1 As at 2.49 Å, where As had 3 B at 2.00 Å and 1 As at 2.39 Å. At a charge of 0, with one unpaired electron and 62% of the atoms' spin on one Sn and two B, it has 3 B at 2.07 to 2.15 Å and 1 As at 2.47 Å, where As had 3 B at 2.00 Å and 1 As at 2.39 Å. At a charge of +1, with two unpaired electrons and 34% of the atoms' spin on one Sn and one B, it has 3 B at 2.16 to 2.20 Å and 1 As at 2.47 Å, where As had 3 B at 2.00 Å and 1 As at 2.39 Å.", "Where a closed shell's last filled and first empty orbitals lay close in energy and were at least partly localised, our DFT code relaxed it in r²SCAN both without spin and as a triplet. For the charge of +1, where they lay 0.42 eV apart, the triplet was then relaxed in VASP too, and there it lies 0.67 eV lower than the closed shell once the spread carriers have moved with the band edges (0.01 eV higher before), and so takes its place. Our DFT code then ran DD-RSH-CAM on both spins, each held at its own structure in r²SCAN. The higher spin's energy is VASP's for the closed shell plus our DFT code's difference, and its atoms' spins are our DFT code's, by Hirshfeld's partition. In DD-RSH-CAM the triplet at +1 is 0.04 eV lower than the closed shell, and takes its place. That is too near for DD-RSH-CAM to settle the spin. No state with opposed spins and no net moment was sought.", "Each charge's spin was chosen in PBEsol, unless a triplet was run as above, and at a k-point that splits degenerate levels, so a higher one may be the true one. Only the nearest neighbours are listed, so longer bonds may be left out."]}, "run_times": {"this_property": ["Our DFT code, r²SCAN DFPT permittivity and Born charges with their ground state (14 atoms, 5×5×5 k-mesh, further k-points of its own for the field's response): 33 s on 4 vCPUs (Intel Xeon).", "Our DFT code, RPA@r²SCAN dielectric matrix at one q-point with its ground state (14 atoms, 4 k-points, 1,159 empty bands, 150 eV screening cutoff): 11 s on 16 vCPUs (AMD EPYC).", "Our DFT code, DD-RSH-CAM single point (14 atoms, 80 k-points): 24 s on 16 vCPUs (AMD EPYC).", "Our DFT code, DD-RSH-CAM's screened stand-in single point with band energies (14 atoms, 80 k-points, bands at 5 k-points): 50 s on 16 vCPUs (AMD EPYC).", "Our DFT code, r²SCAN single point (14 atoms, 80 k-points): 4 s on 4 vCPUs (AMD EPYC 9R14).", "Our DFT code, HSE06 single point with band energies (14 atoms, 80 k-points, bands at 5 k-points): 41 s on 16 vCPUs (AMD EPYC).", "Our DFT code, r²SCAN single point with band energies (14 atoms, 175 k-points, bands at 4 k-points): 8 s on 4 vCPUs (AMD EPYC).", "Our DFT code, r²SCAN DFPT Γ-point phonons, permittivity and Born charges with their ground state (14 atoms, 5×5×5 k-mesh, further k-points of its own for the field's response): 18 s on 16 vCPUs (AMD EPYC).", "pydefect, finite-size charge corrections, 21 runs: 2 to 3 s each on 4 vCPUs, summing to 48 s.", "Our DFT code, r²SCAN relaxation of a supercell's atoms, to compare its spins, 2 runs (112 atoms, 1 k-point): 92 s (2 steps) and 5.7 min (spin-polarised, 4 steps) on 4 vCPUs (Intel Xeon).", "Our DFT code, DD-RSH-CAM single point of a supercell, to compare its spins, 2 runs (112 atoms, 1 k-point): 54 s and 1.8 min (spin-polarised) on 4 vCPUs (Intel Xeon).", "Our DFT code, DD-RSH-CAM single point of the perfect supercell for the step to the valence-band top (112 atoms, 1 k-point): 14 s on 16 vCPUs (Intel Xeon).", "Our DFT code, DD-RSH-CAM single point with band edges for the step to the valence-band top (14 atoms, 125 k-points): 9 s on 16 vCPUs (Intel Xeon).", "Its runs, timed or not, include those on the perfect crystal, and the semilocal search for the defect's structures."]}}